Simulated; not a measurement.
{"formula": "LiAsO3", "space_group": "C2/c", "property": "orbital make-up of the electronic states", "method": {"name": "r²SCAN, with Löwdin's projections of the states", "program": "our DFT code", "known_error": "In our tests on 61 crystals, our DFT code and VASP agreed within 0.05 eV on a centre and 1 point on a share nine times in ten, but another choice of orbitals often changes a share by 10 to 60% of itself, and typically moves a centre by 0.1 eV, or by 0.3 for an early metal's d and 0.7 for a metal's p."}, "notes": ["Our DFT code projects the states on free atoms' orbitals, made orthogonal by Löwdin's method, and our own script averages over energy, so counts and shares are approximate.", "A shell's centre is the mean energy of the middle 80% of its filled states, over all its element's atoms, and its marks are the means around their 10% and 90% points. Its count includes its share of the bonds, so a formally empty shell has one too.", "What a shell has below the lowest energy that is counted, as in the 2s bands of N, O and F, is left out, so its count can be short.", "Energies are from the valence-band top, and states are counted down to −12 eV, or −17 for As 4s. A shell may have gaps between its marks, so its centre is a mean and needn't be a level. Weight in a distant band can pull a mark far out, and the centre too.", "The shares of the highest filled and the lowest empty state are means over any states that are degenerate with them. Those within 0.3 eV can differ, since a flatter band nearby can outweigh that state.", "The remaining notes are on the crystal's structure and ground state.", "A real form can lie above another if it is made at high pressure or temperature. DFT can also misrank two forms, as r²SCAN puts rutile above anatase, and hcp Co above bcc.", "The gap in r²SCAN is typically 20 to 30% too narrow, by our tests."], "caution": "Some of these results are doubtful; see the notes after them.", "structure": {"cell": {"a": 10.147, "b": 9.326, "c": 5.224, "beta": 110.26}, "sites": [["Li", "4e", 0, 0.105, 0.25], ["Li", "4e", 0, 0.7872, 0.25], ["As", "8f", 0.2081, 0.4043, 0.2366], ["O", "8f", 0.1282, 0.2519, 0.126], ["O", "8f", 0.1195, 0.084, 0.6412], ["O", "8f", 0.1385, 0.4653, 0.4814]], "relaxed_in": "r²SCAN", "starting_structure": "a measured one from the Crystallography Open Database"}, "values": {"filled_shells": {"As 4s": {"electrons_per_atom": 0.5, "centre_eV": -8.36, "lower_mark_eV": -10.2, "upper_mark_eV": -5.3}, "As 4p": {"electrons_per_atom": 1.2, "centre_eV": -4.52, "lower_mark_eV": -7.8, "upper_mark_eV": -1.9}, "O 2p": {"electrons_per_atom": 5.0, "centre_eV": -2.06, "lower_mark_eV": -5.9, "upper_mark_eV": -0.3}}, "shares_within_0.3_eV_of_the_valence_band_top_percent": {"O 2p": 97, "As 4p": 1, "the rest": 2}, "shares_within_0.3_eV_of_the_conduction_band_bottom_percent": {"As 4s": 28, "O 2p": 27, "As 4p": 3, "the rest": 41}, "shares_of_the_highest_filled_state_percent": {"O 2p": 98, "As 4p": 1, "the rest": 1}, "shares_of_the_lowest_empty_state_percent": {"As 4s": 27, "O 2p": 24, "As 4p": 3, "the rest": 45}}, "ground_state": {"method": "r²SCAN", "program": "our DFT code", "energy_above_hull_meV_per_atom": 27, "magnetic_order": "none"}, "notes_on_the_results": {"notes": ["The rest of the states lies in shells that aren't named, such as most elements' outer s, or in no orbital, as between the atoms. At the conduction-band bottom it is so large that the named shells are a poor description. Most metals' empty p shells aren't projected on, so their neighbours' counts and shares take in part of that weight.", "The remaining notes are on the crystal's structure and ground state.", "The crystal lies 27 meV per atom above another structure of this formula, a measured one (COD 1529820) in space group R-3."]}, "run_times": {"this_property": ["Our DFT code, r²SCAN single point with density of states (20 atoms, 80 k-points, 972-point k-mesh for the density of states): 30 s on 16 vCPUs (AMD EPYC)."]}}